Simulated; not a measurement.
{"formula": "CsSr2IO6", "space_group": "R3", "property": "relaxed structure and formation energy", "method": {"name": "r²SCAN", "program": "dft", "known_error": "On oxides and halides in our tests, it missed measured formation enthalpies by 0.07 eV per atom and volumes by 1% on average. Its competing phases and elements may have used any of our builds. Put on one zero, their energies agreed within 0.13 meV per atom in nine of ten, but about one magnetic run in fifty ended in another state."}, "notes": ["A learned potential took the relaxation's first steps, and DFT finished it. No distortion of lower symmetry was looked for, except any that an order of spins or orbitals brings, so the crystal may be unstable against one.", "The values with spin–orbit coupling rest on a further run, with no atom moved. All the others leave it out.", "The hull is built from a list of measured and predicted phases of these elements, in the same method. Most of those were relaxed by a learned potential and then loosely by DFT, which in a few left the potential's cell as it was.", "A label such as Sr1 counts that element's sites, in the structure's order.", "The formation energy is relative to bcc Cs, fcc Sr (ferromagnetic in r²SCAN, unlike the real metal; the moments lower that metal by about 8 meV per Sr atom), solid I₂ and O₂ molecules.", "Our list of phases has no other structure of this formula, so none was compared.", "The gap in r²SCAN is typically 20 to 30% too narrow, by our tests."], "values": {"formation_energy_eV_per_atom": -1.819, "energy_above_hull_meV_per_atom": 69, "cohesive_energy_eV_per_atom": 4.08, "band_gap_eV": 3.16, "gap_is_direct": false, "least_direct_gap_eV": 3.18, "density_g_per_cm3": 4.89, "volume_Å3_per_atom": 18.02, "magnetic_order": "none", "formation_energy_with_spin_orbit_eV_per_atom": -1.811, "band_gap_with_spin_orbit_eV": 3.17, "least_direct_gap_with_spin_orbit_eV": 3.18, "dimensions_of_bonding": 3, "is_polar": true, "nearest_neighbours_Å": {"I–O": 1.89, "Sr–O": 2.41, "Cs–O": 2.8}, "neighbours": {"Cs": "12 O (3 at 2.80 and 9 at 3.55 to 3.68 Å)", "Sr1": "6 O (3 at 2.41 and 3 at 2.70 Å)", "Sr2": "6 O (3 at 2.47 and 3 at 2.60 Å)", "I": "6 O (3 at 1.89 and 3 at 1.90 Å) [IO₆ octahedron, angles 86 to 94°]", "O1": "1 I at 1.89 Å, 2 Sr at 2.47 and 2.70 Å and 2 Cs at 3.58 and 3.68 Å", "O2": "1 I at 1.90 Å, 2 Sr at 2.41 and 2.60 Å and 1 Cs at 2.80 Å"}, "shortest_distances_of_other_pairs_Å": {"Cs–Sr": 3.63, "Cs–I": 4.04}, "lowest_mixture_of_other_formulas": [{"formula": "Sr5I2O12", "space_group": "Pnma", "share_of_atoms": 0.633, "formation_energy_eV_per_atom": -2.079, "structure_is_by_analogy": true}, {"formula": "Cs3IO5", "space_group": "Cmcm", "share_of_atoms": 0.3, "formation_energy_eV_per_atom": -1.245, "structure_is_from": "Alexandria"}, {"formula": "SrO", "space_group": "Fm-3m", "share_of_atoms": 0.067, "formation_energy_eV_per_atom": -2.976, "structure_is_from": "the Materials Project"}], "energy_above_that_mixture_meV_per_atom": 69}, "structure": {"cell": {"a": 6.115, "c": 16.694}, "sites": [["Cs", "3a", 0, 0, 0], ["Sr", "3a", 0, 0, 0.2175], ["Sr", "3a", 0, 0, 0.7473], ["I", "3a", 0, 0, 0.5495], ["O", "9b", 0.042, 0.2782, 0.4877], ["O", "9b", 0.1337, 0.7399, 0.2862]], "relaxed_in": "r²SCAN", "before_relaxation": {"source": "a calculated one from the Alexandria database", "space_group": "R3", "cell": {"a": 6.194, "c": 16.775}, "sites": [["Cs", "3a", 0, 0, 0], ["Sr", "3a", 0, 0, 0.2188], ["Sr", "3a", 0, 0, 0.7452], ["I", "3a", 0, 0, 0.5458], ["O", "9b", 0.032, 0.2751, 0.4837], ["O", "9b", 0.128, 0.7311, 0.2835]]}}, "notes_on_the_results": {"notes": ["Through its 6 O, Sr1 shares edges with 3 I, and corners with 6 Sr (Sr–O–Sr 109 to 148°). Through its 6 O, Sr2 shares a face with 1 I, and corners with 6 Sr (Sr–O–Sr 109 to 148°) and 3 I. Through its 6 O, I shares a face with 1 Sr, edges with 3 Sr, and corners with 3 Sr. That count leaves out Cs.", "The relaxed crystal is itself among the listed phases, one from Alexandria.", "No moments survive from a start with parallel spins.", "The band gap is indirect, from the zone-boundary point k = (0, 0, 1.5) to Γ. The least direct gap lies at Γ. Here k is in the reciprocal axes of the conventional cell."]}, "run_times": {"relaxation_and_ground_state": ["The learned potential PET-MAD, first guess at the structure, which DFT may not use (10 atoms): 17 s on 4 vCPUs (AMD EPYC).", "r²SCAN single point, 3 runs (10 atoms): from 14 s (50 k-points) to 33 s (6×6×6 k-mesh) on 4 vCPUs (Intel Xeon), summing to 69 s.", "r²SCAN relaxation (10 atoms, 4×4×4 k-mesh, 7 steps): 28 s on 4 vCPUs (Intel Xeon).", "r²SCAN single point with band energies, 2 runs (10 atoms, 4×4×4 k-mesh): 21 s (bands at 13 k-points) and 27 s (bands at 80 k-points) on 4 vCPUs (Intel Xeon).", "r²SCAN+SOC single point with band energies (10 atoms, 50 k-points, bands at 10 k-points): 7 s on 16 vCPUs (Intel Xeon).", "Together these used 13 vCPU-minutes."]}}